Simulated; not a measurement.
{"material": "amorphous Si₀.₈Hf₀.₂O₂ on monolayer WSe₂", "family": "amorphous insulators on monolayer channels", "design": {"channel": "WSe2", "host": "Si", "guest": "Hf", "share": 0.2, "nitrogen": 0}, "what": "one periodic stack of amorphous Si₀.₈Hf₀.₂O₂ and monolayer WSe₂, with two interfaces", "formula": "Hf9W12H8O94Se24Si36", "method": "A stack is periodic, with one perfect trigonal prismatic sheet of 12 formula units between the two faces of a film of the insulator. The film was melted and quenched alone by the learned potential PET-MAD, with every mass set to 25 u, and four hydrogens on each face, which extra anions balance (two H₂O in an oxide). Restraints kept it within 21 Å, the anions apart, and each hydrogen on an anion near its face. That potential, with D3's dispersion, laid the sheet on the film and set the stack's height. Then r²SCAN+rVV10 relaxed its atoms for up to about eight steps at Γ, and r²SCAN at one other k-point lined up the sheet and the film's middle by the potentials at their atoms. The insulator's edges are medians over 6 cells of the glass alone, which PET-MAD quenched and r²SCAN relaxed. They are from PBE0 with 1/ε∞ of exact exchange, in one snapshot of PET-MAD's zero-point and 300 K vibrations. The sheet is cut from the 2H crystal, as r²SCAN+rVV10 relaxes that. Its edges are the free sheet's in HSE06, each moved as spin–orbit coupling moves r²SCAN's. The code is our DFT code, but for the crystal, the spin–orbit shifts and the glass's ε∞, which are VASP's.", "check_against_measurements": {"summary": "This method failed its check, against 20 barriers for holes by photoemission on MoS₂ and WS₂ of one or more layers. A change of insulator was 1.31 eV off (root mean square), where 0.5 was allowed and predicting no change gives 1.28. The values were 1.0 eV off, and the worst, one each of TiO₂ and ZnO, 2.5 eV. Three changes of channel on silica were 0.95 eV off, against 0.57. Six conduction edges by internal photoemission were from 0.4 eV too low to 1.4 eV too high. These figures are from before hydrogen was tethered to the anions in the melt. The channel's gap, which the barrier for electrons subtracts, is unchecked, as are the density, the permittivity and the bonds.", "properties": {}}, "caveats": ["The barriers rest on the dipoles of the film's faces, which the potential and the assumed amount of hydrogen set, and the standard errors leave that out. The potential feels no long-range field, and nothing keeps a film unpolarised. So a stack's barriers are for the film's middle, between faces whose own can differ by 2 eV. An insulator that is grown on a sheet may meet it quite differently, and its screening of the sheet's gap isn't included.", "A stack has a gap if r²SCAN gives it over 0.3 eV at its one k-point. The others are averaged in, and the mean is unsound if they are the majority.", "By our own rule, a cell is partly crystallised if its cations' strongest Bragg peak is over half a perfect crystal's. Glassy ones have 0.15 to 0.4 of it, and some lie between.", "The hybrid's gaps of these glasses can miss those of real films by about 2 eV either way. Silica's is 9.9 eV against a measured 8.9 (Afanas'ev and Stesmans, 2000).", "The quick quench leaves defects in some films, such as molecules of water, or silicon with under four anions."], "against_photoemission": "This very pair wasn't compared. In the check's SiO₂ on multilayer WSe₂, the insulator's conduction edge over the channel's valence edge is 0.41 eV below one group's measured value. This design may miss by another amount.", "this_stack": {"electron_barrier_ev": 2.742, "hole_barrier_ev": 4.451, "r2scan_gap_at_one_k_point_ev": 2.309}, "mean_of_all_stacks": {"electron_barrier_ev": 2.256, "hole_barrier_ev": 4.937, "percent_with_a_gap": 93.75}, "partly_crystallised": false, "strongest_bragg_peak_of_the_cations": 0.175, "closest_pair_across_without_hydrogen": {"atoms": "Se–O", "angstrom": 3.07}, "hydrogens_on_no_anion": 0, "oxygens_with_two_or_more_hydrogens": 0, "silicons_with_under_four_anions": 0, "quench_ps": 13.8, "structure_from_learned_potential": {"lattice_angstrom": [[11.424, 0.0, 0.0], [-5.712, 9.894, 0.0], [0.0, 0.0, 28.587]], "sites_fractional": [["W", 0.1623, 0.6757, 0.0586], ["Se", 0.8289, 0.342, 0.9998], ["Se", 0.8292, 0.3424, 0.1167], ["W", 0.3297, 0.0102, 0.0589], ["Se", 0.9965, 0.6752, 0.0], ["Se", 0.9955, 0.6756, 0.1164], ["W", 0.163, 0.1759, 0.0581], ["Se", 0.8295, 0.8423, 0.9997], ["Se", 0.8284, 0.8416, 0.1151], ["W", 0.3291, 0.5085, 0.0583], ["Se", 0.9964, 0.1763, 0.9998], ["Se", 0.996, 0.1761, 0.1156], ["W", 0.4963, 0.8434, 0.0585], ["Se", 0.1618, 0.5083, 0.0008], ["Se", 0.1625, 0.5087, 0.1165], ["W", 0.4965, 0.3423, 0.0583], ["Se", 0.1635, 0.0091, 0.0001], ["Se", 0.1613, 0.0089, 0.1165], ["W", 0.662, 0.6744, 0.0578], ["Se", 0.3298, 0.3424, 0.0], ["Se", 0.3294, 0.3423, 0.1164], ["W", 0.8291, 0.0098, 0.0576], ["Se", 0.4953, 0.676, 0.0002], ["Se", 0.4962, 0.6757, 0.1161], ["W", 0.6628, 0.1761, 0.0584], ["Se", 0.3295, 0.8444, 0.0013], ["Se", 0.3293, 0.8425, 0.1168], ["W", 0.8289, 0.5084, 0.0582], ["Se", 0.496, 0.1754, 0.0001], ["Se", 0.4967, 0.1766, 0.1169], ["W", 0.9964, 0.842, 0.058], ["Se", 0.6626, 0.508, 0.9997], ["Se", 0.6627, 0.5092, 0.1164], ["W", 0.995, 0.3422, 0.0582], ["Se", 0.6621, 0.0093, 0.9999], ["Se", 0.6635, 0.0095, 0.1164], ["O", 0.4794, 0.9083, 0.4126], ["Si", 0.4155, 0.0506, 0.7374], ["O", 0.3616, 0.7465, 0.6684], ["O", 0.4029, 0.0486, 0.5424], ["Hf", 0.5906, 0.4666, 0.5361], ["O", 0.7845, 0.4599, 0.2982], ["Si", 0.441, 0.5686, 0.451], ["O", 0.6278, 0.8915, 0.6554], ["O", 0.6095, 0.0124, 0.3364], ["O", 0.2322, 0.5602, 0.7334], ["O", 0.0172, 0.6331, 0.5865], ["O", 0.8648, 0.2677, 0.3288], ["O", 0.6586, 0.5606, 0.8796], ["Si", 0.8989, 0.0093, 0.2655], ["Si", 0.3318, 0.9308, 0.5044], ["Si", 0.9232, 0.7722, 0.7687], ["O", 0.7077, 0.5987, 0.587], ["O", 0.9531, 0.8199, 0.5641], ["Hf", 0.2211, 0.3156, 0.7003], ["O", 0.8188, 0.2069, 0.518], ["O", 0.8875, 0.1828, 0.4289], ["O", 0.6011, 0.4279, 0.3629], ["Si", 0.7961, 0.1648, 0.8472], ["O", 0.3759, 0.3333, 0.7354], ["O", 0.395, 0.0347, 0.3669], ["O", 0.4961, 0.9842, 0.7108], ["O", 0.8838, 0.3207, 0.8654], ["O", 0.3282, 0.2724, 0.3554], ["O", 0.7307, 0.5535, 0.4342], ["Si", 0.9773, 0.5028, 0.6193], ["Si", 0.7065, 0.5457, 0.8276], ["Hf", 0.9379, 0.8826, 0.3723], ["Si", 0.2048, 0.8573, 0.8018], ["Si", 0.9359, 0.4655, 0.8418], ["Si", 0.2692, 0.3126, 0.5778], ["O", 0.6494, 0.2007, 0.5835], ["O", 0.1735, 0.1311, 0.4592], ["O", 0.7867, 0.9339, 0.3607], ["O", 0.2894, 0.0241, 0.7054], ["Si", 0.9348, 0.9968, 0.7007], ["O", 0.5347, 0.732, 0.4504], ["Si", 0.8841, 0.4167, 0.3263], ["O", 0.7485, 0.6932, 0.5076], ["O", 0.2245, 0.8192, 0.8553], ["O", 0.8346, 0.2985, 0.7289], ["O", 0.9107, 0.8165, 0.4368], ["O", 0.0142, 0.4864, 0.7912], ["O", 0.5704, 0.4353, 0.8009], ["Si", 0.1722, 0.5949, 0.778], ["O", 0.9355, 0.0189, 0.2105], ["O", 0.0988, 0.0955, 0.6951], ["O", 0.0687, 0.2959, 0.7383], ["O", 0.9844, 0.1603, 0.2895], ["Si", 0.1874, 0.4567, 0.5098], ["O", 0.059, 0.091, 0.3757], ["O", 0.9383, 0.635, 0.4915], ["O", 0.2536, 0.6125, 0.8268], ["Si", 0.8357, 0.677, 0.4646], ["O", 0.8087, 0.0636, 0.8845], ["Si", 0.0944, 0.1623, 0.4979], ["O", 0.0373, 0.5188, 0.3087], ["Si", 0.831, 0.1098, 0.4788], ["O", 0.8781, 0.9388, 0.6488], ["O", 0.1015, 0.3074, 0.4884], ["O", 0.1602, 0.699, 0.4439], ["Si", 0.5413, 0.0499, 0.3793], ["Si", 0.1766, 0.5434, 0.3336], ["Si", 0.2067, 0.6741, 0.8701], ["O", 0.4433, 0.2533, 0.4322], ["Hf", 0.6353, 0.3442, 0.4339], ["O", 0.287, 0.5599, 0.2943], ["O", 0.4967, 0.6596, 0.2365], ["O", 0.8424, 0.4625, 0.3773], ["O", 0.2965, 0.9699, 0.4552], ["Hf", 0.8249, 0.4659, 0.7175], ["O", 0.5391, 0.7582, 0.321], ["O", 0.9593, 0.9204, 0.2917], ["O", 0.1091, 0.5443, 0.652], ["O", 0.4919, 0.5008, 0.488], ["O", 0.9208, 0.3612, 0.5915], ["Si", 0.2536, 0.5904, 0.6766], ["O", 0.174, 0.8037, 0.528], ["O", 0.8619, 0.1586, 0.7982], ["O", 0.2428, 0.6901, 0.3576], ["O", 0.8571, 0.4867, 0.6522], ["O", 0.9021, 0.8766, 0.737], ["Si", 0.4904, 0.8974, 0.664], ["O", 0.2973, 0.6843, 0.9148], ["O", 0.6417, 0.1335, 0.8456], ["Si", 0.0869, 0.654, 0.4922], ["O", 0.6451, 0.4423, 0.716], ["O", 0.8573, 0.0771, 0.7148], ["O", 0.8257, 0.6882, 0.3444], ["Si", 0.7971, 0.2163, 0.5733], ["O", 0.7323, 0.8441, 0.5764], ["O", 0.6801, 0.9819, 0.4739], ["O", 0.4203, 0.855, 0.4995], ["O", 0.7937, 0.6962, 0.8046], ["O", 0.3496, 0.9852, 0.7883], ["O", 0.4778, 0.5046, 0.309], ["Si", 0.666, 0.9101, 0.3251], ["O", 0.1002, 0.5338, 0.5165], ["O", 0.47, 0.9606, 0.6164], ["Si", 0.7883, 0.7435, 0.5621], ["O", 0.2982, 0.5457, 0.471], ["Hf", 0.9845, 0.2166, 0.3697], ["Si", 0.4529, 0.4229, 0.3578], ["O", 0.0447, 0.5752, 0.8784], ["O", 0.0661, 0.8631, 0.7978], ["Si", 0.5312, 0.8674, 0.4605], ["Si", 0.7608, 0.528, 0.3468], ["O", 0.1332, 0.9088, 0.3764], ["Si", 0.4488, 0.6216, 0.2909], ["O", 0.4352, 0.5117, 0.3989], ["O", 0.7395, 0.9484, 0.2729], ["Si", 0.7572, 0.9443, 0.6203], ["Hf", 0.2674, 0.1222, 0.4023], ["O", 0.9316, 0.0579, 0.4989], ["Si", 0.0725, 0.7893, 0.5758], ["O", 0.4234, 0.3556, 0.5701], ["O", 0.3003, 0.4847, 0.6629], ["Si", 0.9058, 0.2143, 0.745], ["O", 0.6525, 0.3597, 0.5028], ["Hf", 0.2555, 0.8392, 0.3949], ["O", 0.6411, 0.1832, 0.4072], ["Si", 0.5214, 0.354, 0.7509], ["O", 0.8095, 0.485, 0.8287], ["O", 0.2411, 0.4345, 0.5607], ["O", 0.1628, 0.1751, 0.5494], ["O", 0.1859, 0.7387, 0.7663], ["O", 0.8025, 0.0946, 0.6013], ["Hf", 0.2337, 0.0679, 0.6474], ["O", 0.4196, 0.1576, 0.6241], ["O", 0.1305, 0.408, 0.3657], ["Si", 0.4895, 0.0962, 0.5912], ["O", 0.5138, 0.2074, 0.7511], ["O", 0.1648, 0.8965, 0.614], ["O", 0.2328, 0.2508, 0.6318], ["O", 0.927, 0.6556, 0.7388], ["H", 0.9323, 0.8332, 0.2781], ["H", 0.9385, 0.2129, 0.2843], ["H", 0.865, 0.9594, 0.1894], ["H", 0.446, 0.5895, 0.2142], ["H", 0.3741, 0.674, 0.9081], ["H", 0.5721, 0.0609, 0.8277], ["H", 0.8839, 0.0496, 0.8794], ["H", 0.7205, 0.6406, 0.8966]]}, "structure_after_r2scan": {"lattice_angstrom": [[11.424, 0.0, 0.0], [-5.712, 9.894, 0.0], [0.0, 0.0, 28.587]], "sites_fractional": [["W", 0.0968, 0.6764, 0.0613], ["Se", 0.763, 0.343, 0.0028], ["Se", 0.7628, 0.3427, 0.1198], ["W", 0.2637, 0.0099, 0.0612], ["Se", 0.9299, 0.6761, 0.0028], ["Se", 0.9302, 0.6765, 0.1197], ["W", 0.0964, 0.176, 0.0613], ["Se", 0.7631, 0.8425, 0.003], ["Se", 0.7632, 0.8427, 0.1191], ["W", 0.2624, 0.5089, 0.0615], ["Se", 0.9299, 0.1767, 0.0028], ["Se", 0.9298, 0.1769, 0.1195], ["W", 0.4301, 0.8434, 0.0614], ["Se", 0.0951, 0.5083, 0.0033], ["Se", 0.096, 0.5095, 0.1199], ["W", 0.4303, 0.343, 0.0614], ["Se", 0.0969, 0.0099, 0.0027], ["Se", 0.0979, 0.0098, 0.1194], ["W", 0.5967, 0.6749, 0.0616], ["Se", 0.2632, 0.3428, 0.003], ["Se", 0.263, 0.3424, 0.1198], ["W", 0.763, 0.0101, 0.061], ["Se", 0.4312, 0.6759, 0.0038], ["Se", 0.4294, 0.6758, 0.1197], ["W", 0.5966, 0.1761, 0.0612], ["Se", 0.2636, 0.8437, 0.003], ["Se", 0.2634, 0.8432, 0.1198], ["W", 0.763, 0.5095, 0.0614], ["Se", 0.4303, 0.1766, 0.0028], ["Se", 0.4301, 0.1762, 0.1197], ["W", 0.9308, 0.8433, 0.0612], ["Se", 0.5966, 0.5093, 0.0029], ["Se", 0.5965, 0.5087, 0.1202], ["W", 0.9292, 0.3428, 0.0614], ["Se", 0.5963, 0.0095, 0.0026], ["Se", 0.5968, 0.0098, 0.1198], ["O", 0.4955, 0.9096, 0.4129], ["Si", 0.4355, 0.0532, 0.7374], ["O", 0.3839, 0.75, 0.6678], ["O", 0.4203, 0.0452, 0.5423], ["Hf", 0.6081, 0.4694, 0.5359], ["O", 0.8028, 0.4629, 0.2985], ["Si", 0.459, 0.5699, 0.4501], ["O", 0.6487, 0.8946, 0.655], ["O", 0.6241, 0.0146, 0.3366], ["O", 0.2602, 0.5684, 0.7336], ["O", 0.0319, 0.6312, 0.5881], ["O", 0.8795, 0.2682, 0.3284], ["O", 0.6983, 0.5438, 0.8785], ["Si", 0.9115, 0.0081, 0.2648], ["Si", 0.3478, 0.9266, 0.5046], ["Si", 0.9393, 0.7731, 0.7668], ["O", 0.727, 0.5998, 0.587], ["O", 0.9716, 0.8197, 0.5637], ["Hf", 0.239, 0.3163, 0.697], ["O", 0.8399, 0.211, 0.5176], ["O", 0.9026, 0.1818, 0.4283], ["O", 0.6188, 0.4286, 0.3629], ["Si", 0.8209, 0.1617, 0.8426], ["O", 0.3915, 0.3313, 0.7323], ["O", 0.4101, 0.0362, 0.3674], ["O", 0.5171, 0.9856, 0.712], ["O", 0.8916, 0.3207, 0.8578], ["O", 0.3472, 0.2749, 0.3532], ["O", 0.7485, 0.5545, 0.4334], ["Si", 0.9961, 0.5023, 0.6216], ["Si", 0.7203, 0.5406, 0.8228], ["Hf", 0.955, 0.8842, 0.372], ["Si", 0.2202, 0.8615, 0.8006], ["Si", 0.9408, 0.4611, 0.832], ["Si", 0.2847, 0.3114, 0.5759], ["O", 0.6679, 0.2025, 0.5826], ["O", 0.187, 0.1251, 0.4572], ["O", 0.8073, 0.9435, 0.3607], ["O", 0.3116, 0.025, 0.7036], ["Si", 0.9534, 0.9969, 0.6991], ["O", 0.5536, 0.7336, 0.4492], ["Si", 0.9019, 0.4183, 0.326], ["O", 0.7651, 0.6936, 0.5074], ["O", 0.2356, 0.8225, 0.8544], ["O", 0.8413, 0.2882, 0.7312], ["O", 0.9277, 0.8182, 0.4366], ["O", 0.0291, 0.4861, 0.7834], ["O", 0.5745, 0.4374, 0.8], ["Si", 0.1906, 0.5986, 0.7764], ["O", 0.9414, 0.01, 0.2098], ["O", 0.1176, 0.0944, 0.6947], ["O", 0.0857, 0.3042, 0.7314], ["O", 0.9979, 0.1596, 0.2885], ["Si", 0.2033, 0.4554, 0.5082], ["O", 0.0779, 0.0931, 0.3739], ["O", 0.9535, 0.6352, 0.4917], ["O", 0.2542, 0.6076, 0.8283], ["Si", 0.8523, 0.6781, 0.4642], ["O", 0.8336, 0.0714, 0.8839], ["Si", 0.1113, 0.1608, 0.4958], ["O", 0.0553, 0.5182, 0.3078], ["Si", 0.8477, 0.1111, 0.4785], ["O", 0.8989, 0.9407, 0.6469], ["O", 0.1215, 0.3071, 0.4856], ["O", 0.1737, 0.698, 0.4437], ["Si", 0.5564, 0.0513, 0.3798], ["Si", 0.1932, 0.5425, 0.3339], ["Si", 0.2001, 0.6716, 0.8689], ["O", 0.457, 0.2544, 0.4313], ["Hf", 0.6482, 0.3444, 0.434], ["O", 0.3066, 0.5619, 0.2954], ["O", 0.5181, 0.6719, 0.2381], ["O", 0.8632, 0.4659, 0.3773], ["O", 0.3124, 0.9667, 0.4557], ["Hf", 0.8432, 0.4639, 0.7224], ["O", 0.5577, 0.7602, 0.3239], ["O", 0.9736, 0.9214, 0.2915], ["O", 0.1323, 0.5462, 0.6521], ["O", 0.5111, 0.5015, 0.4866], ["O", 0.9393, 0.3622, 0.5925], ["Si", 0.2774, 0.5938, 0.6765], ["O", 0.19, 0.7995, 0.5284], ["O", 0.9044, 0.1619, 0.7971], ["O", 0.2569, 0.6885, 0.3585], ["O", 0.8796, 0.4826, 0.6567], ["O", 0.9144, 0.8755, 0.7353], ["Si", 0.512, 0.9014, 0.6646], ["O", 0.2692, 0.6748, 0.9179], ["O", 0.664, 0.1145, 0.8339], ["Si", 0.1009, 0.6515, 0.4919], ["O", 0.6663, 0.4479, 0.7175], ["O", 0.876, 0.0776, 0.7124], ["O", 0.8434, 0.6902, 0.3449], ["Si", 0.8162, 0.2187, 0.573], ["O", 0.7499, 0.8447, 0.5756], ["O", 0.6955, 0.9839, 0.4747], ["O", 0.4354, 0.8499, 0.4996], ["O", 0.8094, 0.6941, 0.8027], ["O", 0.365, 0.9892, 0.7878], ["O", 0.5004, 0.5102, 0.3084], ["Si", 0.6827, 0.9138, 0.3259], ["O", 0.1143, 0.5305, 0.5155], ["O", 0.4902, 0.9658, 0.6176], ["Si", 0.8067, 0.7443, 0.562], ["O", 0.3169, 0.5477, 0.4706], ["Hf", 0.9976, 0.214, 0.3686], ["Si", 0.4717, 0.4256, 0.3566], ["O", 0.0343, 0.5804, 0.8683], ["O", 0.0817, 0.867, 0.7956], ["Si", 0.5481, 0.8676, 0.4604], ["Si", 0.7793, 0.53, 0.3474], ["O", 0.148, 0.9072, 0.3757], ["Si", 0.469, 0.6269, 0.2917], ["O", 0.4511, 0.5122, 0.3979], ["O", 0.7529, 0.9495, 0.2735], ["Si", 0.7765, 0.946, 0.6193], ["Hf", 0.2837, 0.1236, 0.3997], ["O", 0.9481, 0.0582, 0.4981], ["Si", 0.0893, 0.787, 0.5763], ["O", 0.4402, 0.3588, 0.5694], ["O", 0.3239, 0.4885, 0.6619], ["Si", 0.9253, 0.2141, 0.743], ["O", 0.6667, 0.3598, 0.5029], ["Hf", 0.27, 0.8386, 0.3952], ["O", 0.6562, 0.1844, 0.4078], ["Si", 0.5365, 0.3559, 0.7497], ["O", 0.8123, 0.4682, 0.8104], ["O", 0.254, 0.4317, 0.5595], ["O", 0.1819, 0.1743, 0.5469], ["O", 0.2056, 0.7431, 0.7657], ["O", 0.8215, 0.0961, 0.6003], ["Hf", 0.2519, 0.0673, 0.6466], ["O", 0.4363, 0.1612, 0.6221], ["O", 0.1447, 0.4056, 0.3654], ["Si", 0.5081, 0.0983, 0.5908], ["O", 0.5315, 0.2107, 0.7501], ["O", 0.1841, 0.8963, 0.6135], ["O", 0.2456, 0.2482, 0.6296], ["O", 0.9487, 0.6606, 0.7367], ["H", 0.9567, 0.8394, 0.2759], ["H", 0.953, 0.2129, 0.2829], ["H", 0.8631, 0.9576, 0.1901], ["H", 0.4583, 0.6156, 0.2138], ["H", 0.3043, 0.6145, 0.9222], ["H", 0.5945, 0.0217, 0.8315], ["H", 0.9172, 0.071, 0.8865], ["H", 0.7605, 0.6234, 0.8955]]}, "definitions": "The barrier for holes is the channel's valence edge less the insulator's, and that for electrons is the insulator's conduction edge less the channel's. By our own rule, the glass's valence edge passes over one filled level for every 20 anions, which in oxides usually puts it 0.2 to 0.7 eV under the highest, and with nitrogen can put it further. Its conduction edge passes over up to as many empty levels that are spread over fewer than ten atoms.", "run_times": ["r²SCAN and HSE06 on the channel in our DFT code, 2 runs (3 to 12 atoms): 24 to 45 s each on 16 vCPUs (AMD EPYC, Intel Xeon).", "melt, quench and vibrations of the glass with PET-MAD, 6 runs (105 atoms): 878 to 936 s each on 4 vCPUs (Intel Xeon).", "r²SCAN relaxation of the glass in our DFT code, 6 runs (105 atoms): 92 to 231 s each on 16 vCPUs (AMD EPYC, Intel Xeon).", "levels of the glass in our DFT code, once with HSE06 and twice with dielectric-dependent PBE0, 6 runs (105 atoms): 227 to 608 s each on 16 vCPUs (AMD EPYC, Intel Xeon).", "melt and quench of the film with PET-MAD, 16 runs (147 atoms): 2,229 to 2,864 s each on 4 vCPUs (AMD EPYC).", "relaxation of the sheet on the film with PET-MAD and D3, 16 runs (183 atoms): 374 to 1,262 s each on 4 vCPUs (AMD EPYC).", "r²SCAN+rVV10 relaxation of the stack in our DFT code, 16 runs (183 atoms): 107 to 355 s each on 16 vCPUs (AMD EPYC, Intel Xeon)."]}